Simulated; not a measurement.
{"formula": "WMnAs2", "space_group": "Pmn2_1", "property": "orbital make-up of the electronic states", "method": {"name": "r²SCAN, with Löwdin's projections of the states", "program": "our DFT code", "known_error": "In our tests on 61 crystals, our DFT code and VASP agreed within 0.05 eV on a centre and 1 point on a share nine times in ten, but another choice of orbitals often changes a share by 10 to 60% of itself, and typically moves a centre by 0.1 eV, or by 0.3 for an early metal's d and 0.7 for a metal's p."}, "notes": ["Our DFT code projects the states on free atoms' orbitals, made orthogonal by Löwdin's method, and our own script averages over energy, so counts and shares are approximate.", "A shell's centre is the mean energy of the middle 80% of its filled states, over all its element's atoms, and its marks are the means around their 10% and 90% points. Its count includes its share of the bonds, so a formally empty shell has one too.", "Energies are from the Fermi level, and states are counted down to −12 eV, or −17 for W 5d, As 4s and As 4p. A shell may have gaps between its marks, so its centre is a mean and needn't be a level. Weight in a distant band can pull a mark far out, and the centre too.", "Densities of states are of both spins, and are converged to about 5%, except beside narrow peaks and in dips. Those at the Fermi level are averaged over about 0.1 eV, so beside a steep edge they take in its tail.", "The rest of the states lies in shells that aren't named, such as most elements' outer s, or in no orbital, as between the atoms. Most metals' empty p shells aren't projected on, so their neighbours' counts and shares take in part of that weight.", "These states are calculated without spin–orbit coupling, which would split W 5d.", "The remaining notes are on the crystal's structure and ground state.", "r²SCAN can give a metal moments that are too large, or that the real one lacks, and can choose the wrong order."], "values": {"filled_shells": {"W 5d": {"electrons_per_atom": 5.2, "centre_eV": -2.93, "lower_mark_eV": -7.4, "upper_mark_eV": -0.6}, "Mn 3d": {"electrons_per_atom": 5.7, "centre_eV": -3.0, "lower_mark_eV": -4.9, "upper_mark_eV": -1.0}, "As 4s": {"electrons_per_atom": 1.6, "centre_eV": -12.05, "lower_mark_eV": -13.5, "upper_mark_eV": -7.8}, "As 4p": {"electrons_per_atom": 3.6, "centre_eV": -4.37, "lower_mark_eV": -6.8, "upper_mark_eV": -1.8}}, "states_at_the_fermi_level_per_eV_per_atom": 0.27, "mean_states_per_eV_per_atom_in_ranges_from_the_fermi_level": {"−1.5 to 0 eV": 0.55, "−0.3 to 0 eV": 0.33, "0 to 0.3 eV": 0.33, "0 to 1.5 eV": 0.56}, "shares_at_the_fermi_level_percent": {"W 5d": 50, "Mn 3d": 24, "As 4p": 18, "As 4s": 3, "the rest": 6}, "states_at_the_fermi_level_per_eV_per_atom_of_its_element": {"W 5d": 0.55, "Mn 3d": 0.26, "As 4s": 0.015, "As 4p": 0.1}}, "structure": {"cell": {"a": 3.401, "b": 5.956, "c": 6.367}, "sites": [["W", "2a", 0, 0.2474, 0], ["Mn", "2a", 0, 0.747, 0.1195], ["As", "2a", 0, 0.0517, 0.3842], ["As", "2a", 0, 0.5498, 0.7332]], "relaxed_in": "r²SCAN", "starting_structure": "a calculated one from the Open Quantum Materials Database"}, "ground_state": {"method": "r²SCAN", "program": "our DFT code", "energy_above_hull_meV_per_atom": 83, "magnetic_order": "ferromagnetic"}, "notes_on_the_results": {"notes": ["Within 1.5 eV of the Fermi level the density of states, per eV and atom and averaged over about 0.1 eV, is highest (0.87) at +1.40 eV. Within 1.5 eV of the Fermi level it is lowest (0.27) at +0.05 eV."]}, "run_times": {"this_property": ["Our DFT code, r²SCAN single point with density of states (8 atoms, 360 k-points, 2,299-point k-mesh for the density of states, spin-polarised): 1.9 min on 16 vCPUs (AMD EPYC)."]}}